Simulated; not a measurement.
{"formula": "B13C2", "space_group": "R-3m", "property": "core-level shift in X-ray photoemission", "of": {"line": "B 1s", "reference": "ZrB₂, in space group 191"}, "method": {"name": "r²SCAN without spin–orbit coupling, with a core electron lifted to the Fermi level on one atom in a supercell of 60 atoms, and the valence electrons relaxed (ΔSCF). Our own script subtracts the reference crystal's result", "program": "VASP 6.6.1", "known_error": "In our tests on 43 lines of metals it missed the measured shifts by 0.3 eV on average, and Pd's and Pt's in intermetallics were about 0.6 too high."}, "notes": ["The sites of B are numbered as the structure lists them, and a value without a site is the mean over its atoms.", "A positive shift is a higher binding energy than the reference's. The initial-state part is from the level's depth in the ground state, and the screening part is positive where the hole is screened less well than in the reference. Satellites, vibrations and surfaces are left out.", "The level's depth is from the crystal's own cell, and the screening part from two runs of the supercell with the same settings, with the hole and without. There the hole's atom is a species of its own, and the others may have softer PAW files.", "The reference was calculated at its measured structure."], "values": {"binding_energy_from_the_fermi_level_eV": 186.22, "binding_energy_shift_eV": -1.68, "initial_state_part_eV": -1.89, "screening_part_eV": 0.2, "binding_energy_from_the_fermi_level_by_site_eV": {"B1": 187.94, "B2": 185.81, "B3": 186.34}, "binding_energy_shift_by_site_eV": {"B1": 0.04, "B2": -2.09, "B3": -1.56}, "initial_state_part_by_site_eV": {"B1": -0.78, "B2": -2.1, "B3": -1.85}, "screening_part_by_site_eV": {"B1": 0.82, "B2": 0.01, "B3": 0.29}, "counted_from": "the Fermi level", "reference_counted_from": "the Fermi level"}, "structure": {"cell": {"a": 5.646, "c": 12.091}, "sites": [["B", "3a", 0, 0, 0], ["B", "18h", 0.1054, 0.8946, 0.3868], ["B", "18h", 0.1616, 0.8384, 0.1418], ["C", "6c", 0, 0, 0.1189]], "relaxed_in": "r²SCAN", "starting_structure": "a calculated one from the Materials Project"}, "ground_state": {"method": "r²SCAN", "program": "our DFT code", "energy_above_hull_meV_per_atom": 0, "magnetic_order": "none"}, "run_times": {"this_property": ["VASP, r²SCAN ground state with its core levels, 2 runs: 29 s (3 atoms, 8,379 k-points) and 34 s (15 atoms, 784 k-points) on 16 vCPUs.", "VASP, r²SCAN ΔSCF core-level binding energy from a ground state and a core-hole run, 4 runs: from 2.1 min (60 atoms, 54 k-points) to 12 min (81 atoms, 48 k-points) on 16 vCPUs, summing to 19 min.", "Together these used 5.4 vCPU-hours.", "Its runs, timed or not, include those on its reference."]}}